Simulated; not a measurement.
{"formula": "Bi3Al5O12", "space_group": "Ia-3d", "property": "point defect", "of": {"defect": "Si on Al's site", "site": ["Al", "24d", 0.375, 0, 0.25]}, "method": {"name": "r²SCAN supercell at one k-point, searched from several starting structures in PBEsol, relaxed in VASP, given its energies by single points in our DFT code, corrected for its size, and set against HSE06's band edges", "program": "VASP 6.6.1 for the supercells' structures, with our DFT code for their energies, our DFT code for the band edges and the permittivity, and pydefect 0.10.1 for the correction", "known_error": "Twenty donors' levels were 0.15 eV from measured ones on average, but the seven deeper than 0.1 eV were 0.4 off and the worst 1.4; formation energies were 0.5 eV off for Schottky and Frenkel pairs, nearly all in halides, and a like calculation of neutral oxygen vacancies was 0.8 eV off. All those tests but the oxygen vacancies' had VASP's energies for the supercells, and not our DFT code's. The cells weren't relaxed again in our DFT code, which would usually change the energies only slightly."}, "notes": ["Only the nearest neighbours are listed, so longer bonds may be left out. In such a compound of Bi, HSE06's gap may be too wide as well as too narrow, and the levels' depths err with it. The edges' error also passes into the formation energies of charged states, and of those with a shallow or localised carrier.", "The remaining notes are on the crystal's structure and ground state.", "With spin–orbit coupling a gap in r²SCAN is usually too narrow, so it needn't be nearer the real one than the gap without."], "caution": "Some of these results are doubtful; see the notes after them.", "structure": {"cell": {"a": 12.269}, "sites": [["Bi", "24c", 0.125, 0, 0.25], ["Al", "16a", 0, 0, 0], ["Al", "24d", 0.375, 0, 0.25], ["O", "96h", 0.0343, 0.0464, 0.6468]], "relaxed_in": "r²SCAN", "starting_structure": "a calculated one from the Alexandria database"}, "values": {"host_band_gap_eV": 4.36, "stable_charges": null, "transition_levels": [{"charges": "+1/0", "above_valence_band_eV": null, "below_conduction_band_eV": null}, {"charges": "0/-1", "above_valence_band_eV": null, "below_conduction_band_eV": null}], "formation_energy_with_fermi_level_at_valence_band_top_eV": {"+1": -1.29, "0": null, "-1": 5.98}, "formation_energy_with_fermi_level_in_mid_gap_eV": 0.89, "growth_for_these_energies": {"favours_the_defect": "most", "chemical_potentials_from_elements_at_0_K_eV": {"Si": -5.67, "Al": -5.17}, "in_equilibrium_with": ["the phases into which the crystal would decompose, in its place", "elemental Bi", "solid Bi₂O₃ from the Materials Project", "solid Bi₂Al₄O₉ from the Materials Project", "solid Bi₁₂SiO₂₀ from the Materials Project"]}, "unpaired_electrons": {"+1": 0, "0": 1, "-1": 0}}, "ground_state": {"method": "r²SCAN", "program": "our DFT code", "energy_above_hull_meV_per_atom": 59, "magnetic_order": "none"}, "notes_on_the_results": {"notes": ["Charges from +1 to −1 were calculated, in a supercell of 80 atoms whose images lie 10.6 Å apart. There, at one mean-value k-point, away from Γ, VASP relaxed eleven defect structures with PBEsol, and then, with r²SCAN, the best at each charge that the defect held. A relaxation stops, often at its first step in the second functional, once it is predicted to gain under 4 meV more in the first or 8 meV in the second, and that gain is counted. One that runs out of steps may have up to 50 meV left. The size correction (after Kumagai and Oba) uses a static permittivity of 35. Of two sites it is on the one that is lowest at a charge of +1, by 0.77 eV in PBEsol. Its other charges were started only there, and on another site its levels may differ.", "Aligned by the mean electrostatic potential, HSE06's valence-band top lies 0.57 eV below r²SCAN's, and its conduction-band bottom 0.14 eV above r²SCAN's, whose gap is 3.65 eV with the supercell's settings. These values leave out spin–orbit coupling, which narrows the ground state's gap by 0.53 eV. Unless it is said below, a deep level stays put while those edges move, so its depth changes by that edge's shift.", "The formation energies and levels are from single points in our DFT code with r²SCAN, at the same k-point, on the structures that VASP relaxed: the perfect cell's and the defect's at charges of +1, 0 and −1, and also as the trapped electron distorts it. The elements' energies are our DFT code's too, as the chemical potentials are. The structures, the spins, the orbitals that decide which states count and the relaxation that follows a capture are VASP's. So are r²SCAN's own gap and band edges above.", "At a charge of +1, it has 4 O at 1.66 Å, where Al had 4 O at 1.78 Å. At a charge of −1, it has 4 O at 1.64 Å, where Al had 4 O at 1.78 Å. At a charge of 0 the defect has the localised electron. It is shared by two Bi, which close from 3.82 to 3.47 Å and hold 31% and 18% of its orbital.", "These energies put the crystal 59 meV per atom above its competing phases of other formulas, so it is taken as level with them, which narrows the chemical potentials' range or fixes them.", "The following capture's numbers are only for information, and aren't settled, since the energy of one of its two charges isn't. At a charge of 0 the defect can capture a hole from the valence-band top, which frees 3.54 eV. The atoms then move, by 4.4 amu^½ Å in mass-weighted distance, and give 1.15 eV to phonons, so the emission peaks at 2.38 eV. Of that relaxation, 0.34 eV is the correction for the cell's size, mostly for the ions' polarisation beyond it. The motion and its forces are only those within the cell. By the forces that set off that motion, the phonons' mean energy is 47 meV, and so the Huang–Rhys factor is 25. That makes the band 0.55 eV wide at half its height in the cold, and 0.65 eV at 300 K. The two states' parabolas cross 1.2 eV up, which is the classical barrier to capture without light. Any error in HSE06's gap passes into these energies.", "At a charge of 0 the electron is loosely trapped. In our tests such ones came out up to 1.1 eV deeper than in HSE06, so that charge's energy and levels aren't settled.", "These numbers aren't settled, and are only for information. The charges that came out stable are +1, 0 and −1. With the Fermi level at the valence-band top, the formation energy came out at 2.25 eV at a charge of 0. A localised carrier's energy is from an orbital of the distorted cell without it, and moves with its band edge from r²SCAN to HSE06. Counted from the valence-band top, the runs put the level (+1/0) at 3.54 eV and the level (0/−1) at 3.73 eV.", "O₂ is taken as no richer than at 1000 K and 1 bar, and all else is at 0 K. With the Fermi level less than 1.29 eV above the valence-band top its energy is below zero, so it would form until it had pushed the Fermi level back. No growth is in equilibrium with so unstable a crystal. Its own atoms' chemical potentials are on average 0.06 eV higher than those that are used, and one element's may be many times that, which would shift the formation energies, but not the levels.", "The remaining notes are on the crystal's structure and ground state.", "The ground state's band edges weren't searched for again with spin–orbit coupling, so its gap with that may be too wide.", "Without spin–orbit coupling, a wide gap in r²SCAN of an oxide of Bi is typically within about 10% of the measured edge of absorption."]}, "run_times": {"this_property": ["Our DFT code, r²SCAN single point (80 atoms, 3×3×3 k-mesh): 10 s on 16 vCPUs (AMD EPYC).", "Our DFT code, HSE06 single point (80 atoms, 2×2×2 k-mesh): 2.2 min on 32 vCPUs (AMD EPYC).", "Our DFT code, r²SCAN single point with band energies (80 atoms, 3×3×3 k-mesh, bands at 4 k-points): 12 s on 16 vCPUs (AMD EPYC).", "Our DFT code, r²SCAN DFPT Γ-point phonons, permittivity and Born charges with their ground state (80 atoms, 3×3×3 k-mesh, further k-points of its own for the field's response): 4.6 min on 16 vCPUs (AMD EPYC).", "pydefect, finite-size charge corrections, 15 runs: 2 to 5 s each on 4 vCPUs, summing to 37 s.", "Our DFT code, r²SCAN single point, 5 runs (80 atoms, 1 k-point): from 23 s to 79 s (spin-polarised) on 4 vCPUs (Intel Xeon), summing to 3.9 min.", "Our DFT code, r²SCAN single point with band energies (80 atoms, 3×3×3 k-mesh, bands at 11 k-points): 2.2 min on 4 vCPUs (Intel Xeon).", "Its runs, timed or not, include those on the perfect crystal, and any on an element, but not those behind its hull of competing phases."]}}